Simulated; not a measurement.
{"formula": "La2CuAl7", "space_group": "P4mm", "property": "surface energy and work function", "of": {"face": "(1 1 2)", "terminations": ["half a plane of Al, with CuAl at 1.40 Å beneath it as cut", "half a plane of Al, with Al at 0.11 Å and La2Al4 at 0.61 Å beneath it as cut"]}, "method": {"name": "r²SCAN on a slab", "program": "dft", "known_error": "In our r²SCAN tests, work functions were 0.2 eV too low on average and up to 0.7 (37 faces of 16 crystals), and five elements' mean surface energies within 21% of measurement; compounds' are untested."}, "notes": ["The surface stress is rough: in our test on one face of a metal, it went from 0.8 to 1.9 N/m with the mesh and the thickness.", "The cut leaves half of one plane on each side, and a face that ends in a whole plane can have very different values.", "The cut breaks 19.6 La–Al (3.23 to 3.57 Å), 13.7 Al–Al (2.56 to 3.05 Å), 2.6 Cu–Al (2.49 Å) and 2.6 La–Cu (3.34 Å) bonds per nm², for the two new faces together.", "The slab's two sides differ, so its energy and stress are their means, and any pair of numbers is in the order of the terminations.", "The slab is bare and stoichiometric. A learned potential (PET-OMat) chose its cut and starting positions, from which r²SCAN relaxed it, with its middle held. A reconstruction may have been missed, and no other thickness was tried."], "caution": "Some of these results are doubtful; see the notes after them.", "values": {"mean_surface_energy_J_per_m2": 1.11, "work_function_eV": [3.98, 3.88], "mean_tensile_surface_stress_averaged_over_directions_N_per_m": 1.2, "outer_atoms_move_out_from_slab_middle_A": [{"Al": -0.3}, {"Al": 0.13}]}, "structure": {"cell": {"a": 4.31, "c": 10.951}, "sites": [["La", "1a", 0, 0, 0], ["La", "1b", 0.5, 0.5, 0.4979], ["Cu", "1a", 0, 0, 0.3736], ["Al", "1a", 0, 0, 0.5945], ["Al", "1b", 0.5, 0.5, 0.115], ["Al", "1b", 0.5, 0.5, 0.8816], ["Al", "2c", 0.5, 0, 0.2594], ["Al", "2c", 0.5, 0, 0.7417]], "relaxed_in": "r²SCAN", "starting_structure": "a calculated one from the Materials Project", "slab": {"atoms": 80, "thickness_A": 10.7, "surface_cell": {"a": 6.1, "b": 25.07, "gamma": 90.0}}}, "ground_state": {"method": "r²SCAN", "program": "dft", "energy_above_hull_meV_per_atom": 0, "magnetic_order": "none"}, "notes_on_the_results": {"notes": ["Relaxing moves Al atoms by up to 1.0 Å, so the values are of a face that has rearranged, and may no longer end as it was cut.", "Another cut of this face gives 1.04 J/m², as the mean of its two sides."]}, "run_times": {"this_property": ["The learned potential PET-OMat, first guess at the structure, which DFT may not use (10 atoms): 8 s on 4 vCPUs (AMD EPYC).", "The learned potential PET-OMat, screening and relaxations of candidate slabs, 3 runs (at most 112 atoms): from 28 s (1 face) to 4.1 min (13 faces) on 16 vCPUs (AMD EPYC), summing to 5.3 min.", "r²SCAN relaxation in a fixed cell, 5 runs (cell with vacuum): from 11 s (10 atoms, 81 k-points, 4 steps) to 3.1 min (80 atoms, 12 k-points, 5 steps) on 16 vCPUs, summing to 5.5 min.", "r²SCAN single point, 9 runs: from 8 s (10 atoms, 1,014 k-points) to 2.1 min (80 atoms, 27 k-points, cell with vacuum) on 16 vCPUs, summing to 7.4 min.", "r²SCAN single point (10 atoms, 169 k-points, cell with vacuum): 15 s on 4 vCPUs (AMD EPYC).", "Together these used 4.9 vCPU-hours.", "These runs were for 5 cuts of its faces together."]}}